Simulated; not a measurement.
{"formula": "Cu3Nb2O8", "space_group": "P-1", "property": "band gap", "method": {"name": "HSE06, without phonons or spin–orbit coupling", "program": "dft", "known_error": "In our tests on nine magnetic oxides of copper, HSE06's gap was always wider than the measured one, by 1.4 eV on average."}, "notes": ["Whether the gap is direct is judged in the zone of the magnetic cell, which is twice as large as the crystal's primitive cell and folds its bands.", "Excitations within a partly filled d shell can absorb light far below this gap.", "The remaining notes are on the crystal's structure and ground state.", "A crystal with this formula and space group has been made, but this one began from another, predicted structure, and needn't have the same arrangement of atoms.", "r²SCAN can choose the wrong magnetic order, or give one to a crystal that really has none."], "caution": "The crystal's structure or ground state is in some doubt; see the notes after the results.", "values": {"band_gap_eV": 3.51, "gap_type": "indirect", "least_direct_gap_eV": 3.62, "sizes_of_the_largest_moments_within_atomic_spheres_μB": {"Cu": 0.75, "O": 0.11}}, "measured": ["Measured on Nb2Cu3O8 (P-1): band gap 2.5 eV (film, 145 nm, 295 K, UV-vis absorption edge).", "Measured: ordered moment 0.69 μB (triclinic, polar helicoidal magnetic phase, powder, for Cu, 1.6 K)."], "structure": {"cell": {"a": 5.714, "b": 5.289, "c": 6.477, "alpha": 79.1, "beta": 95.11, "gamma": 65.28}, "sites": [["Cu", "1a", 0, 0, 0], ["Cu", "2i", 0.2697, 0.154, 0.3383], ["Nb", "2i", 0.3623, 0.367, 0.8364], ["O", "2i", 0.0984, 0.6996, 0.6807], ["O", "2i", 0.2457, 0.1456, 0.0383], ["O", "2i", 0.314, 0.6083, 0.1068], ["O", "2i", 0.3866, 0.1655, 0.6195]], "relaxed_in": "r²SCAN", "starting_structure": "a calculated one from the Open Quantum Materials Database"}, "ground_state": {"method": "r²SCAN", "program": "dft", "energy_above_hull_meV_per_atom": 89, "band_gap_eV": 1.38, "magnetic_order": "antiferromagnetic"}, "notes_on_the_results": {"notes": ["The remaining notes are on the crystal's structure and ground state.", "The crystal's relaxation moved far from the starting structure.", "Another structure of this formula, one from the Materials Project in space group P-1 too but with its atoms arranged differently, lies 60 meV per atom below the crystal."]}, "run_times": {"this_property": ["HSE06 single point with band energies (26 atoms, 24 k-points, bands at 7 k-points, spin-polarised): 1.7 min on 16 vCPUs (AMD EPYC)."]}}